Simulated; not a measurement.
{"formula": "Ca2Ta2O7", "space_group": "Fd-3m", "property": "Seebeck coefficient against doping and temperature", "of": {"carriers": "electrons"}, "method": {"name": "Boltzmann equation at a constant relaxation time, on r²SCAN's bands with spin–orbit coupling", "program": "The DFT code and BoltzTraP2 26.3.1", "known_error": "In our only tests with gaps over 1 eV in r²SCAN, on three oxides and TiCoSb, whose gaps reach 2.2 eV, it fell short of all 14 measured coefficients, typically by a third."}, "notes": ["BoltzTraP2 interpolated the bands from 27 k-points that symmetry leaves distinct, and misses further points near the edges by about 1 meV.", "Each mass is that of one parabolic band with as many electrons and the same conductivity or Seebeck coefficient.", "While one sign of carrier conducts, the coefficient depends on how the relaxation time changes with energy, and not on its length. The second set of values has scattering in proportion to the density of states, which in doped crystals missed measurements by more, nearly always falling short, and sometimes had the wrong sign.", "Doping only moves the Fermi level in the static crystal's bands, which is crude at 10²¹ per cm³. Phonon drag and polarons are left out, and whether the crystal can be so doped or so heated isn't calculated.", "The remaining notes are on the crystal's structure and ground state.", "A real form can lie above another if it is made at high pressure or temperature. DFT can also misrank two forms, as r²SCAN puts rutile above anatase, and hcp Co above bcc.", "The gap in r²SCAN is typically 20 to 30% too narrow, by our tests."], "values": {"net_doping_per_cm3": [1e+18, 1e+19, 1e+20, 1e+21], "seebeck_coefficient_microvolt_per_K": {"300 K": [-551, -356, -183, -83], "600 K": [-688, -491, -299, -134], "900 K": [-752, -554, -357, -171]}, "seebeck_coefficient_with_scattering_by_density_of_states_microvolt_per_K": {"300 K": [-467, -272, -95, 7], "600 K": [-585, -388, -195, -41], "900 K": [-662, -464, -268, -91]}, "conductivity_over_relaxation_time_1e18_per_ohm_m_s": {"300 K": [0.027, 0.27, 2.4, 16], "600 K": [0.017, 0.16, 1.6, 12], "900 K": [0.011, 0.11, 1.0, 8.5]}, "fermi_level_above_the_conduction_band_bottom_eV": {"300 K": [-0.1, -0.04, 0.03, 0.14], "600 K": [-0.28, -0.16, -0.04, 0.11], "900 K": [-0.5, -0.32, -0.14, 0.05]}, "conductivity_mass_in_electron_masses": {"300 K": [1.0, 1.1, 1.2, 1.8], "600 K": [1.7, 1.7, 1.8, 2.4], "900 K": [2.7, 2.7, 2.7, 3.3]}, "seebeck_mass_in_electron_masses": {"300 K": [1.6, 1.6, 1.8, 2.9], "600 K": [2.3, 2.3, 2.3, 2.6], "900 K": [2.5, 2.5, 2.5, 2.5]}, "highest_power_factor_over_relaxation_time_1e10_W_per_m_K2_s": {"300 K": 12, "600 K": 22, "900 K": 25}, "doping_at_that_power_factor_per_cm3": {"300 K": 7e+20, "600 K": 6e+20, "900 K": 8e+20}, "seebeck_coefficient_at_that_power_factor_microvolt_per_K": {"300 K": -99, "600 K": -164, "900 K": -186}, "with_a_coefficient_of_at_least_100_microvolt_per_K": {"highest_power_factor_over_relaxation_time_1e10_W_per_m_K2_s": {"300 K": 12}, "doping_at_that_power_factor_per_cm3": {"300 K": 7e+20}, "seebeck_coefficient_at_that_power_factor_microvolt_per_K": {"300 K": -100}}, "gap_of_these_bands_eV": 2.72}, "structure": {"origin_choice": 2, "cell": {"a": 10.432}, "sites": [["Ca", "16c", 0, 0, 0], ["Ta", "16d", 0.5, 0.5, 0.5], ["O", "8a", 0.125, 0.125, 0.125], ["O", "48f", 0.4326, 0.125, 0.125]], "relaxed_in": "r²SCAN", "starting_structure": "a measured one from the Crystallography Open Database"}, "ground_state": {"method": "r²SCAN", "program": "dft", "energy_above_hull_meV_per_atom": 15, "magnetic_order": "none"}, "notes_on_the_results": {"notes": ["The bands have a gap of 2.72 eV, against a gap of 2.77 eV without spin–orbit coupling.", "Within 0.3 eV of their bottom, the conduction bands have minima at Γ (one valley, shared by 2 bands) and at Γ (one valley, 0.12 eV higher).", "The highest power factor is sought among the dopings of 10¹⁷ to 10²¹ per cm³ that give the coefficient the carriers' own sign, and leave the Fermi level within 0.5 eV of the gap. At 300 K its coefficient is under 100 μV/K in size, so the carriers' own conduction of heat would leave a poor thermoelectric.", "The remaining notes are on the crystal's structure and ground state.", "The crystal lies 15 meV per atom above another structure of this formula, one built by analogy with a form of Ca₂Nb₂O₇, in space group P2_1."]}, "run_times": {"this_property": ["r²SCAN+SOC single point with band energies, 2 runs (22 atoms, 3×3×3 k-mesh): 24 s (bands at 10 k-points) and 64 s (bands at 39 k-points) on 16 vCPUs (AMD EPYC).", "r²SCAN+SOC single point with band energies (22 atoms, 3×3×3 k-mesh, bands at 2 k-points): 30 s on 4 vCPUs (AMD EPYC).", "BoltzTraP2, band interpolation and Boltzmann transport (22 atoms, 14 bands, 27 irreducible k-points): 7 s on 4 vCPUs (AMD EPYC).", "BoltzTraP2, band interpolation and search for valleys (22 atoms, 14 bands, 27 irreducible k-points): 3 s on 4 vCPUs (AMD EPYC).", "Together these used 26 vCPU-minutes."]}}